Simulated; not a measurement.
{"formula": "BiTeSe3", "space_group": "P2_1/m", "property": "Seebeck coefficient against doping and temperature", "of": {"carriers": "electrons"}, "method": {"name": "Boltzmann equation at a constant relaxation time, on HSE06's bands with spin–orbit coupling, as our own script fitted them to its levels and r²SCAN's", "program": "The DFT code and BoltzTraP2 26.3.1", "known_error": "In our tests on five undoped semimetals at 300 K, it had the wrong sign in two, and missed the measured coefficients by 8 to 79 μV/K, while it gave another, Fe₂VAl, a false gap of about 1 eV. In later tests with the DFT code on ScAs and WSi₂, whose bands overlap by over 1 eV, it had the right signs, and missed their small coefficients by up to 7 μV/K. Our only test on a doped crystal whose bands overlap by over 0.1 eV in r²SCAN was Cu₃SbSe₄, which is really a semiconductor, and there it missed measured coefficients by up to 370 μV/K. Our checks add no k-points between the lines that a note describes, so a value can occasionally be off by several times what they show, above all where many bands cross near an edge, as in a supercell."}, "notes": ["Each mass is that of one parabolic band with as many electrons and the same conductivity or Seebeck coefficient. Those are of the electrons alone, and count the undoped crystal's own among them.", "The values without an axis are for grains of all orientations side by side. In so low a symmetry the axes are the conductivity's principal ones, which are found anew at each doping and temperature.", "While one sign of carrier conducts, the coefficient depends on how the relaxation time changes with energy, and not on its length. The second set of values has scattering in proportion to the density of states, which in doped crystals missed measurements by more, nearly always falling short, and sometimes had the wrong sign. Among undoped semimetals it had the measured sign in CoSi, NbP, NbAs, TaAs and ScAs, but on r²SCAN's bands not in Fe₂VAl.", "Doping only moves the Fermi level in the static crystal's bands, which is crude at 10²¹ per cm³. Phonon drag and polarons are left out, and whether the crystal can be so doped or so heated isn't calculated."], "caution": "Some of these results are doubtful; see the notes after them.", "structure": {"cell": {"a": 6.873, "b": 4.35, "c": 10.546, "beta": 99.24}, "sites": [["Bi", "2e", 0.2367, 0.25, 0.488], ["Te", "2e", 0.3842, 0.25, 0.8508], ["Se", "2e", 0.5661, 0.25, 0.3326], ["Se", "2e", 0.7227, 0.25, 0.9726], ["Se", "2e", 0.951, 0.25, 0.6608]], "relaxed_in": "r²SCAN+rVV10", "starting_structure": "a calculated one from the Alexandria database"}, "values": {"net_doping_per_cm3": [1e+18, 1e+19, 1e+20, 1e+21], "seebeck_coefficient_microvolt_per_K": {"300 K": [0, 0, 0, -3], "600 K": [1, 1, 0, -3], "900 K": [-2, -2, -2, -3]}, "seebeck_coefficient_with_scattering_by_density_of_states_microvolt_per_K": {"300 K": [14, 14, 14, 8], "600 K": [16, 16, 16, 15], "900 K": [14, 14, 14, 16]}, "seebeck_coefficient_by_axis_microvolt_per_K": {"best conducting": {"300 K": [3, 3, 2, -5], "600 K": [5, 5, 4, -6], "900 K": [2, 2, 1, -4]}, "second": {"300 K": [-6, -6, -5, 1], "600 K": [-7, -7, -7, 2], "900 K": [-8, -8, -7, 0]}, "third": {"300 K": [-8, -8, -7, 2], "600 K": [-17, -16, -15, 2], "900 K": [-23, -22, -20, -1]}}, "conductivity_over_relaxation_time_1e18_per_ohm_m_s": {"300 K": [88, 88, 88, 90], "600 K": [89, 89, 89, 90], "900 K": [90, 90, 90, 91]}, "conductivity_over_relaxation_time_by_axis_1e18_per_ohm_m_s": {"best conducting": {"300 K": [180, 180, 180, 190], "600 K": [190, 190, 190, 190], "900 K": [200, 200, 200, 200]}, "second": {"300 K": [57, 57, 57, 59], "600 K": [56, 56, 56, 57], "900 K": [55, 55, 55, 56]}, "third": {"300 K": [22, 22, 22, 22], "600 K": [21, 21, 21, 22], "900 K": [19, 19, 20, 20]}}, "undoped_seebeck_coefficient_microvolt_per_K": {"300 K": 1, "600 K": 1, "900 K": -2}, "undoped_seebeck_coefficient_with_scattering_by_density_of_states_microvolt_per_K": {"300 K": 14, "600 K": 16, "900 K": 14}, "undoped_seebeck_coefficient_by_axis_microvolt_per_K": {"best conducting": {"300 K": 3, "600 K": 5, "900 K": 2}, "second": {"300 K": -6, "600 K": -7, "900 K": -8}, "third": {"300 K": -8, "600 K": -17, "900 K": -23}}, "undoped_conductivity_over_relaxation_time_1e18_per_ohm_m_s": {"300 K": 88, "600 K": 89, "900 K": 90}, "undoped_conductivity_over_relaxation_time_by_axis_1e18_per_ohm_m_s": {"best conducting": {"300 K": 180, "600 K": 190, "900 K": 200}, "second": {"300 K": 57, "600 K": 56, "900 K": 55}, "third": {"300 K": 22, "600 K": 21, "900 K": 19}}, "undoped_carriers_of_each_sign_per_cm3": {"300 K": 2.6e+21, "600 K": 2.6e+21, "900 K": 2.6e+21}, "fermi_level_above_the_conduction_band_bottom_eV": {"300 K": [0.52, 0.52, 0.53, 0.61], "600 K": [0.51, 0.51, 0.52, 0.61], "900 K": [0.51, 0.51, 0.52, 0.6]}, "conductivity_mass_in_electron_masses": {"300 K": [1.8, 1.8, 1.8, 1.8], "600 K": [1.7, 1.7, 1.7, 1.8], "900 K": [1.6, 1.6, 1.6, 1.7]}, "seebeck_mass_in_electron_masses": {"300 K": [0.3, 0.31, 0.41, 1.0], "600 K": [0.3, 0.3, 0.36, 0.8], "900 K": [0.41, 0.41, 0.43, 0.65]}, "highest_power_factor_over_relaxation_time_1e10_W_per_m_K2_s": {"300 K": null, "600 K": null, "900 K": 0.071}, "doping_at_that_power_factor_per_cm3": {"300 K": null, "600 K": null, "900 K": 1e+21}, "seebeck_coefficient_at_that_power_factor_microvolt_per_K": {"300 K": null, "600 K": null, "900 K": -3}, "overlap_of_these_bands_eV": 1.23}, "ground_state": {"method": "r²SCAN+rVV10", "program": "dft", "energy_above_hull_meV_per_atom": 127, "magnetic_order": "none"}, "notes_on_the_results": {"notes": ["The bands are r²SCAN's, corrected by a fit to HSE06's own levels at 36 k-points. Near the edges the fit misses a point that is left out of it by about 4 meV, on average.", "The bands have an overlap of 1.23 eV, against an overlap of 1.08 eV in r²SCAN with spin–orbit coupling. A narrow gap or an overlap can change much with the method, and these results with it. HSE06 was made self-consistent on a thin k-mesh, which can widen a narrow gap by about 0.05 eV.", "Within 0.3 eV of their bottom, the conduction bands have minima at the zone-boundary point k = (0.5, 0, −0.5) (one valley) and at a point near k = (0.5, 0.11, 0) (2 valleys, 0.09 eV higher). Here k is in the reciprocal axes of the conventional cell. Valleys with a barrier of under 15 meV between them count as one. Where two bands cross, the interpolation can make the crossing look like a valley.", "The sums count the calculated bands' states within 1.2 eV of the band edges, with BoltzTraP2's limit on the Fermi function's argument (fd._FD_XMAX) set to 60. For the second set, our script finds the mean squared velocity at each energy in bins of 0.005 meV, on up to eight randomly shifted k-meshes.", "BoltzTraP2 interpolated the bands from 3,948 k-points that symmetry leaves distinct, and misses further points in and around the overlap by about 1 meV. The crystal's lattice planes lie up to 10.4 Å apart, so each k-point near a band edge was put on a line of 16 across the zone, at right angles to those planes. As a check, the sums were repeated with lines of half as many, and with a Fourier series that is smoother from one line to the next, and on a coarser mesh of the interpolated bands, each time with other random shifts. That changes the given tables of Seebeck coefficients and conductivities by 2% or less, with a coefficient's size taken as at least 86 μV/K and at most 500. Any that it changes by over 5%, or doesn't give, is null, as is an axis's coefficient wherever its conductivity is. So is any mass or power factor that rests on one, or itself changes by over 10%, or whose best doping isn't settled.", "If the real crystal has a gap, even HSE06 may leave it too narrow or closed, since the structure was relaxed without one, which can move the bonds that set it.", "The undoped crystal's own electrons and holes change the coefficient by 10 μV/K or more up to 10²¹ per cm³ at 300 K, up to 10²¹ at 600 K and up to 10²¹ at 900 K, and the second set's often at heavier doping and lower temperature too. Those values, of which some even have their sign reversed, hang on the overlap, and on giving electrons and holes the same relaxation time.", "The undoped values hang on the overlap, and the coefficient above all on the assumption that electrons and holes have the same relaxation time. At 900 K the two sets disagree even in its sign, so the bands alone don't settle it.", "The highest power factor is sought among the dopings of 10¹⁷ to 10²¹ per cm³ that give the coefficient the carriers' own sign, and leave the Fermi level within 0.5 eV of the overlap. At 900 K it is still rising at one of those limits. At 900 K its coefficient is under 100 μV/K in size, so the carriers' own conduction of heat would leave a poor thermoelectric."]}, "run_times": {"this_property": ["r²SCAN single point (10 atoms, 36 k-points): 7 s on 4 vCPUs (AMD EPYC 9R45).", "r²SCAN single point (10 atoms, 294 k-points): 12 s on 16 vCPUs (AMD EPYC).", "r²SCAN single point with band energies (10 atoms, 150 k-points, bands at 190 k-points): 17 s on 16 vCPUs (AMD EPYC).", "r²SCAN+SOC single point with band energies, 15 runs (10 atoms, 168 k-points): from 27 s (bands at 4 k-points) to 2.1 min (bands at 73 k-points) on 16 vCPUs, summing to 14 min.", "Gaussian-process model of a hybrid's correction to the bands, 3 runs: 2 s each on 4 vCPUs (Intel Xeon), summing to 6 s.", "HSE06+SOC single point with band energies, 2 runs (10 atoms, 12 k-points, light settings): 2.4 min (bands at 12 k-points) and 2.7 min (bands at 18 k-points) on 16 vCPUs (AMD EPYC).", "r²SCAN+SOC single point with band energies, 34 runs (10 atoms, 168 k-points): from 47 s to 5.0 min (both of those: bands at 92 k-points) on 16 vCPUs (Intel Xeon), summing to 85 min.", "BoltzTraP2, band interpolation and Boltzmann transport, 3 runs (10 atoms, 11 bands): from 2.8 min (2,784 irreducible k-points) to 4.7 min (3,948 irreducible k-points) on 16 vCPUs, summing to 12 min.", "BoltzTraP2, band interpolation and Boltzmann transport (10 atoms, 11 bands, 3,948 irreducible k-points): 2.0 min on 4 vCPUs (Intel Xeon).", "BoltzTraP2, band interpolation and search for valleys (10 atoms, 11 bands, 823 irreducible k-points): 31 s on 4 vCPUs (AMD EPYC).", "Together these used 31 vCPU-hours."]}}